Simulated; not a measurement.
{"formula": "Ta3NiRu2", "space_group": "Cmmm", "property": "electric field gradients and quadrupole couplings", "method": {"name": "r²SCAN", "program": "our DFT code", "known_error": "In our tests on 74 crystals, 83 quadrupole couplings of various elements lay typically 10% from the measured ones, and within 25% four times in five, though small ones can be far off."}, "notes": ["The gradients are for atoms at rest. Vzz is the tensor's principal value of largest size. A coupling is the size of eQVzz/h, for the isotope's tabulated quadrupole moment Q (Stone, IAEA, INDC(NDS)-0833, 2021). A site's number counts its element's sites in the structure's order.", "Spin–orbit coupling is left out, which can move the gradients at and beside Ta. In our tests it moved some heavy elements' by next to nothing, and Bi's in Bi₂Se₃ by over half.", "The gradient at Ni is less sure than the known error says. In our repeats of gradients over 0.3 × 10²¹ V/m² that passed our other checks, our DFT code's and VASP's sizes differed by over a quarter at 17 of 48 sites of Ni and 12 of 44 of Ir, against 4% of all others."], "caution": "Some of these results are doubtful; see the notes after them.", "structure": {"cell": {"a": 4.325, "b": 13.262, "c": 6.374}, "sites": [["Ta", "4k", 0, 0, 0.2568], ["Ta", "8n", 0, 0.3245, 0.2345], ["Ni", "4i", 0, 0.1403, 0], ["Ru", "2b", 0.5, 0, 0], ["Ru", "2c", 0.5, 0, 0.5], ["Ru", "4j", 0, 0.1671, 0.5]], "relaxed_in": "r²SCAN", "starting_structure": "a calculated one from the Alexandria database"}, "values": {"sites": {"Ta1": {"Vzz_1e21_V_per_m2": -6.83, "asymmetry": 0.08, "isotope": "181Ta", "quadrupole_coupling_size_MHz": 523, "highest_NQR_line_MHz": 112}, "Ta2": {"Vzz_1e21_V_per_m2": 13.5, "asymmetry": 0.6, "isotope": "181Ta", "quadrupole_coupling_size_MHz": 1035, "highest_NQR_line_MHz": 214}, "Ni": {"Vzz_1e21_V_per_m2": 2.07, "asymmetry": 0.42, "Vzz_axis": "along c", "isotope": "61Ni", "quadrupole_coupling_size_MHz": 8.1, "highest_NQR_line_MHz": 4.17}, "Ru1": {"Vzz_1e21_V_per_m2": 8.36, "asymmetry": 0.34, "isotope": "101Ru", "quadrupole_coupling_size_MHz": 93.0, "highest_NQR_line_MHz": 27.3}, "Ru2": {"Vzz_1e21_V_per_m2": -4.26, "asymmetry": 0.92, "isotope": "101Ru", "quadrupole_coupling_size_MHz": 47.3, "highest_NQR_line_MHz": 12.7}, "Ru3": {"Vzz_1e21_V_per_m2": -2.07, "asymmetry": 0.5, "isotope": "101Ru", "quadrupole_coupling_size_MHz": 23.0, "highest_NQR_line_MHz": 6.6}}}, "ground_state": {"method": "r²SCAN", "program": "our DFT code", "energy_above_hull_meV_per_atom": 88, "magnetic_order": "none"}, "notes_on_the_results": {"notes": ["By Löwdin's projections, Ni's d orbitals hold 8.77 electrons, and dxy + dx²−y² − (dxz + dyz)/2 − dz² is −0.05, with z along the axis of Vzz. These counts move charge from anions to cations, so they compare only between sites with like neighbours, and to about 0.03 electron. A positive imbalance makes Vzz more positive, but uneven p orbitals, which aren't counted, often outweigh it.", "At Ta1, Ta2, Ru1, Ru2 and Ru3, a coarser mesh of k-points may change the gradient by up to a quarter, or by 0.04 × 10²¹ V/m² where it is small.", "Where the asymmetry is near 1, Vzz's sign and axis say little."]}, "run_times": {"this_property": ["Our DFT code, r²SCAN single point with electric field gradients (12 atoms, 1,050 k-points): 15 s on 16 vCPUs (AMD EPYC).", "Our DFT code, r²SCAN single point with electric field gradients (12 atoms, 480 k-points): 85 s on 4 vCPUs (Intel Xeon).", "Our DFT code, r²SCAN single point (12 atoms, 480 k-points): 37 s on 4 vCPUs (AMD EPYC).", "Together these used 12 vCPU-minutes."]}}